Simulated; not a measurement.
{"formula": "Ce2Pd2Cd", "space_group": "P4/mbm", "property": "a calculation that gave no result", "of": {"calculation": "a slab", "settings": {"faces": 3, "most_electrons": 2100, "hybrid_electrons": 1200, "states": true, "thickness": 12, "hybrid": false}, "face": "(1 0 0)", "cut": "2 of 2"}, "method": {"name": "a slab, for the crystal as relaxed in r²SCAN", "program": "dft"}, "notes": ["The remaining notes are on the crystal's structure and ground state.", "r²SCAN leaves the 4f electron of trivalent Ce at the Fermi level, which can make an insulator a metal. A partly filled 4f shell has several states in r²SCAN, and a calculation can end in one that is up to 0.1 eV per atom above the lowest.", "r²SCAN can give a metal moments that are too large, or that the real one lacks, and can choose the wrong order."], "caution": "Some of these results are doubtful; see the notes after them.", "structure": {"cell": {"a": 7.815, "c": 3.902}, "sites": [["Ce", "4g", 0.1749, 0.6749, 0], ["Pd", "4h", 0.3713, 0.8713, 0.5], ["Cd", "2b", 0, 0, 0.5]], "relaxed_in": "r²SCAN", "starting_structure": "a calculated one from the Materials Project"}, "ground_state": {"method": "r²SCAN", "program": "dft", "energy_above_hull_meV_per_atom": 0, "magnetic_order": "antiferromagnetic", "kind_of_order_is_decided_in_this_method": false}, "notes_on_the_results": {"notes": ["Those differ slightly, which adds to the error of any difference between the runs, and can by itself fail a check.", "The slab of (1 0 0) gave no values. A run needed more time or memory than it was given.", "The remaining notes are on the crystal's structure and ground state.", "The magnetic order is undecided, since the lowest states are too close to rank with confidence.", "A distortion to a lower symmetry strains the crystal by up to 0.3%, which is averaged out in the structure that is given."]}, "run_times": {"this_calculation": ["The learned potential PET-OMat, first guess at the structure, which DFT may not use (20 atoms): 10 s on 4 vCPUs (Intel Xeon).", "The learned potential PET-OMat, screening and relaxations of candidate slabs, 4 runs (at most 96 atoms): from 71 s (1 face) to 6.6 min (9 faces) on 16 vCPUs (AMD EPYC), summing to 10 min.", "r²SCAN relaxation in a fixed cell, with its SCF unconverged, 10 runs (40 atoms, spin-polarised, cell with vacuum): from 46 min (25 k-points) to 1.8 h (20 k-points) on 16 vCPUs, summing to 12 h.", "r²SCAN relaxation in a fixed cell, with its SCF unconverged (40 atoms, 25 k-points, spin-polarised, cell with vacuum): 87 min on 32 vCPUs (Intel Xeon).", "r²SCAN relaxation in a fixed cell, out of memory, 4 runs (40 atoms, spin-polarised, cell with vacuum): from 2 s to 3 s (both of those: 20 k-points) on 32 vCPUs, summing to 10 s.", "r²SCAN relaxation in a fixed cell (40 atoms, 20 k-points, spin-polarised, cell with vacuum, 11 steps): 34 min on 16 vCPUs (AMD EPYC).", "r²SCAN single point (40 atoms, 35 k-points, spin-polarised, cell with vacuum): 17 min on 16 vCPUs (AMD EPYC).", "r²SCAN single point, with its SCF unconverged (20 atoms, 420 k-points, spin-polarised): 1.8 h on 16 vCPUs (Intel Xeon).", "r²SCAN single point (20 atoms, 420 k-points, spin-polarised): 73 min on 32 vCPUs (Intel Xeon).", "Together these used 325 vCPU-hours."]}}